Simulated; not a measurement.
{"formula": "MgMnPa2O8", "space_group": "C2", "property": "altermagnetism and spin splitting", "method": {"name": "r²SCAN", "program": "dft", "known_error": "Its classing of a given order agreed with a second analysis for all 137 antiferromagnets in our tests, so it is as sure as the calculated order and structure."}, "notes": ["These values belong to the calculated collinear order, which may well not be the real one, and another order would have others.", "In the calculated order, spins are opposed in all of the Mn–Mn pairs at 5.00 Å and in none at 5.25 Å. The real crystal's pattern can be another.", "The values leave out spin–orbit coupling.", "The remaining notes are on the crystal's structure and ground state.", "Few compounds of Pa have been made, so a missing competing phase is likelier than usual.", "r²SCAN can choose the wrong magnetic order, or give one to a crystal that really has none."], "caution": "The crystal's structure or ground state is in some doubt; see the notes after the results.", "values": {"is_altermagnet": false, "largest_spin_moment_within_a_sphere_μB": 2.51}, "structure": {"cell": {"a": 6.667, "b": 10.772, "c": 5.004, "beta": 128.93}, "sites": [["Mg", "2a", 0, 0, 0], ["Mn", "2b", 0, 0.833, 0.5], ["Pa", "2a", 0, 0.5452, 0], ["Pa", "2b", 0, 0.2757, 0.5], ["O", "4c", 0.1509, 0.7081, 0.4148], ["O", "4c", 0.1626, 0.1229, 0.8823], ["O", "4c", 0.2436, 0.9396, 0.494], ["O", "4c", 0.249, 0.8735, 0.9777]], "relaxed_in": "r²SCAN", "starting_structure": "a calculated one from the Alexandria database"}, "ground_state": {"method": "r²SCAN", "program": "dft", "energy_above_hull_meV_per_atom": 48, "magnetic_order": "antiferromagnetic"}, "notes_on_the_results": {"notes": ["It isn't an altermagnet, since a translation takes one spin's atoms to the other's, which makes the two spins' bands the same at every k-point. None of the orders that were searched is one.", "The remaining notes are on the crystal's structure and ground state.", "The crystal's relaxation began in space group I-4 with 12 atoms in the primitive cell, and didn't keep that symmetry.", "Without a U, the gap in r²SCAN of a compound with moments on an open d shell can be several times too narrow."]}}